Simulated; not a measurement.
{"property": "adsorption energy beyond DFT", "adsorbate": "aniline", "adsorbate_name": "aniline", "adsorbate_formula": "C6H7N", "surface": "Mo(110), with half a layer of O in threefold hollows (2×1)", "series": ["Adsorption of ammonia and the primary amines, RNH2, on Mo(110), with half a layer of O in threefold hollows (2×1), changing the group R", "Adsorption of substituted benzenes on Mo(110), with half a layer of O in threefold hollows (2×1), changing the substituent", "Adsorption of aniline on metals with adsorbed O, changing the metal, with its usual cover of O", "Adsorption of aniline on the metals, nitrides and oxides that meet in selective deposition, changing the surface"], "definition": "The energy of the slab with one adsorbate, less those of the relaxed clean slab and the free adsorbate, so that a negative one means binding. It has no zero-point, thermal or spin–orbit term.", "slab": "The slab was cut from the bulk crystal, with 4 atomic layers. The lowest 2 are held at the bulk's places. Its cell has 64 Mo and 8 O, and one adsorbate on one side, which is 0.89 per nm².", "structures": "A value beyond DFT is from single points on r²SCAN+rVV10's lattice and structures, and not at its own minimum. The structure with the adsorbate is the lowest found in which it stays whole, from poses that learned potentials proposed. Its N is bonded to 1 Mo of the surface.", "methods": {"RPA": "Exact exchange and the RPA's correlation on PBEsol's orbitals, with PAW, cutoffs of 570 eV for the orbitals and 200 eV for the response, and the DFT code's own corrections for that cutoff and for the mesh. It takes the whole slab, without spin, in a cell 24 Å high, with a shifted 2×2 mesh, and the free adsorbate in a box. The slab has Fermi–Dirac smearing of 0.1 eV.", "the functionals": "Plane-wave PAW DFT, with a dipole correction and Gaussian smearing of 0.2 eV, extrapolated to none. r²SCAN+rVV10 relaxed the slabs at a cutoff of 570 eV with a Γ-centred 3×3 mesh. rev-vdW-DF2 and vdW-DF2 each relaxed the lowest structure and its references again, with no search of its own (so a looser form may be lower in it) and with the slab scaled to its own lattice, at 510 eV (570 for vdW-DF2). The free adsorbate is in a box, at Γ with 0.01 eV of smearing, relaxed from a conformer that the learned potential OrbMol chose. The DFT code's cutoffs are the middle of a smooth edge, and its single points have its search for lower electronic states. The slab's runs have no spin."}, "known_errors": {"beyond DFT": "This sort of face and adsorbate is unchecked against measurements. Against 16 measured energies of NH₃ and small organic molecules on Cu, Ag, Au and Pt, RPA erred by 0.12 eV (18%) on average, and missed our marks for changes between like cases; r²SCAN+rVV10 erred by 0.22 eV (31%) in the same cases. In tests of convergence alone, a finer mesh or a higher response cutoff moved the RPA by 0.01 eV (1%) on average.", "the functionals": "This sort of face wasn't checked against measurements. On others r²SCAN+rVV10 mostly bound small adsorbates too strongly, with mean errors of 23% for atoms, radicals and CO on bare metals, 31% for other molecules there and 41% on bare conducting compounds. Against the RPA on its own structures, on Cu, Ru, Mo and TiN, r²SCAN+rVV10 bound molecules more strongly by 0.42 eV on average (44%, in 38 cases), and atoms and radicals by 0.45 eV (12%, in 17). rev-vdW-DF2 did so by 21% and 13%. In 70 random cases, two searches that were at least as thorough as this one differed by over 0.05 eV in five (by up to 1.2 eV, or about 50%), and in a sixth only one of them found a minimum with the molecule whole. So a lower structure is missed in a few per cent or more. In 25 cases, 1.3 to 2 times the area moved the energy by 0.02 eV on average (1%), and 0.19 at most. On ten metallic faces two more held layers moved CO's and O's energies by 0.06 eV on average (2%), and by 0.13 at most."}, "notes": ["The pattern of O is borrowed from W(110)."], "adsorption_energy_eV": {"RPA": -1.29, "r²SCAN+rVV10": -1.38, "rev-vdW-DF2": -1.22, "vdW-DF2": -1.03}, "agreement": "All the methods agree on the sign.", "structure": {"about": "In Å, from the slab's nearest atom, with z along the outward normal.", "cell_ang": [[10.891, 0.0, 0.0], [-3.63, 10.268, 0.0], [0.0, 0.0, 29.0]], "adsorbate": ["N 3.49 -0.99 1.32", "C 3.45 0.28 1.99", "C 2.28 1.03 1.98", "C 2.27 2.31 2.53", "C 3.43 2.84 3.08", "C 4.58 2.07 3.12", "C 4.60 0.79 2.58", "H 2.64 -1.53 1.48", "H 4.28 -1.54 1.63", "H 1.36 0.60 1.60", "H 1.35 2.89 2.52", "H 3.43 3.85 3.48", "H 5.49 2.47 3.56", "H 5.51 0.20 2.59"], "nearest_atoms_of_the_slab": ["O 0.00 0.00 0.00", "Mo 4.01 -0.87 -1.02", "O 0.95 -2.55 0.03", "O 5.57 0.06 0.03", "O 6.35 -2.55 0.04", "Mo 1.41 -0.93 -1.15", "Mo 0.53 1.64 -1.12", "O 4.58 2.59 -0.01", "Mo 2.34 -3.51 -1.11", "Mo 3.13 1.74 -1.16", "O -0.89 2.58 0.02", "Mo 4.94 -3.39 -1.17", "O 3.63 5.15 0.02", "Mo 6.89 -0.93 -1.12"]}, "run_times": ["the RPA on PBEsol's orbitals, in the DFT code, 3 runs (14 to 86 atoms): 38 to 235 s each on one H200."]}